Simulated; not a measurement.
{"formula": "GaHTe", "space_group": "Cm", "property": "band gap", "method": {"name": "HSE06, without phonons or spin–orbit coupling, but for the values that name the coupling", "program": "dft", "known_error": "In our tests on 150 semiconductors to which it gave 1 to 4 eV, HSE06 missed the measured gap by 0.3 eV on average, and was up to about 1 eV too narrow in ionic ones."}, "notes": ["HSE06's band edges were sought on its k-mesh, at points where the ground state's bands lie at or near their edges, and where its own levels pointed to a narrower gap. So a place that symmetry doesn't fix is usually taken from those bands, and is only rough.", "The change that spin–orbit coupling makes to the gap is from HSE06 made self-consistent with it.", "In our tests on 16 gaps under 4 eV, HSE06 with the coupling was 0.2 eV narrower than measured on average, and it can be 1 eV narrower in an ionic crystal.", "Coordinates of k are in the reciprocal axes of the conventional cell."], "structure": {"cell": {"a": 7.041, "b": 4.064, "c": 10.735, "beta": 90.3}, "sites": [["Ga", "2a", 0, 0, 0], ["Ga", "2a", 0.0017, 0, 0.226], ["H", "2a", 0.0431, 0, 0.6246], ["H", "2a", 0.9435, 0, 0.6008], ["Te", "2a", 0.6658, 0, 0.8827], ["Te", "2a", 0.6693, 0, 0.3432]], "relaxed_in": "r²SCAN+rVV10", "starting_structure": "a calculated one from the Open Quantum Materials Database"}, "values": {"band_gap_eV": 2.0, "gap_type": "indirect", "valence_top_at": "near k = (0.03, 0.08, 0)", "conduction_bottom_at": "zone-boundary point k = (1, 0, −0.5)", "least_direct_gap_eV": 2.55, "least_direct_gap_at": "Γ", "band_gap_with_spin_orbit_eV": 1.83, "least_direct_gap_with_spin_orbit_eV": 2.38}, "ground_state": {"method": "r²SCAN+rVV10", "program": "dft", "energy_above_hull_meV_per_atom": 20, "band_gap_eV": 1.57, "band_gap_with_spin_orbit_eV": 1.43, "magnetic_order": "none"}, "notes_on_the_results": {"notes": ["The remaining notes are on the crystal's structure and ground state.", "The crystal's relaxation began in space group P1 with 6 atoms in the primitive cell, and ended within 0.03 Å of the higher symmetry of space group Cm."]}, "run_times": {"this_property": ["HSE06 single point with band energies, 2 runs (6 atoms): 6 s (24 k-points, bands at 2 k-points) and 12 s (72 k-points, bands at 6 k-points) on 16 vCPUs (AMD EPYC).", "HSE06+SOC single point with band energies (6 atoms, 24 k-points, bands at 2 k-points): 31 s on 16 vCPUs (AMD EPYC).", "Together these used 13 vCPU-minutes."]}}